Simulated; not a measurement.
{"formula": "MgPtAu2O4", "space_group": "P2/m", "property": "band gap", "method": {"name": "HSE06, without phonons or spin–orbit coupling, but for the values that name the coupling", "program": "dft", "known_error": "We have no test on such crystals, and in our tests on nine compounds of Pd, Pt or Ir without moments, none an oxide, fluoride or chloride, HSE06 missed the measured gap by 0.3 eV on average, either way."}, "notes": ["HSE06's band edges were sought on its k-mesh, at points where the ground state's bands lie at or near their edges, and where its own levels pointed to a narrower gap. So a place that symmetry doesn't fix is usually taken from those bands, and is only rough.", "The change that spin–orbit coupling makes to the gap is from HSE06 made self-consistent with it.", "Coordinates of k are in the reciprocal axes of the conventional cell."], "values": {"band_gap_eV": 0.76, "gap_type": "indirect", "valence_top_at": "zone-boundary point k = (0.5, 0.5, −0.5)", "conduction_bottom_at": "near k = (0.49, 0.33, −0.51)", "least_direct_gap_eV": 1.49, "least_direct_gap_at": "near k = (0.5, 0.44, −0.49)", "band_gap_with_spin_orbit_eV": 0.75, "least_direct_gap_with_spin_orbit_eV": 1.47}, "structure": {"cell": {"a": 5.358, "b": 3.121, "c": 6.373, "beta": 106.46}, "sites": [["Mg", "1a", 0, 0, 0], ["Pt", "1e", 0.5, 0.5, 0], ["Au", "1f", 0, 0.5, 0.5], ["Au", "1g", 0.5, 0, 0.5], ["O", "2m", 0.3981, 0, 0.1625], ["O", "2n", 0.115, 0.5, 0.8354]], "relaxed_in": "r²SCAN", "starting_structure": "a calculated one, made by putting other elements into a structure from the Materials Project or the Crystallography Open Database and relaxing it with the learned potential PET-OMat"}, "ground_state": {"method": "r²SCAN", "program": "dft", "energy_above_hull_meV_per_atom": 0, "band_gap_eV": 0.1, "band_gap_with_spin_orbit_eV": 0.1, "magnetic_order": "none"}, "run_times": {"this_property": ["HSE06 single point with band energies, 2 runs (8 atoms): 10 s (48 k-points, bands at 3 k-points) and 21 s (144 k-points, bands at 7 k-points) on 16 vCPUs (AMD EPYC).", "HSE06 single point (8 atoms, 144 k-points): 40 s on 16 vCPUs (AMD EPYC).", "HSE06+SOC single point with band energies (8 atoms, 48 k-points, bands at 3 k-points): 62 s on 16 vCPUs (AMD EPYC).", "Together these used 35 vCPU-minutes."]}}